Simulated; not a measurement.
{"formula": "GaZrS", "space_group": "P4/nmm", "property": "Bader charges", "method": {"name": "r²SCAN, with Bader's analysis of the density", "program": "our DFT code", "known_error": "In our tests on over 100 crystals, our DFT code's and VASP's mean charges of an element differed by 0.01 e in the median, and by about 0.3 e at most, in perchlorates, where our DFT code's match a calculation with all the electrons."}, "notes": ["A Bader charge is not an oxidation state: in a salt it's usually smaller, and in an alloy it also counts how the atoms share the space.", "Our own script averages the atoms' charges, and gives any maximum of the density on a bond between two like atoms of a non-metal or metalloid to those atoms.", "Electrons between the atoms, as in an electride, count as an atom's unless the density has a maximum there."], "values": {"mean_charges_e": {"Ga": -0.51, "Zr": 1.77, "S": -1.25}, "mean_basin_volumes_Å3": {"Ga": 18.7, "Zr": 13.8, "S": 21.3}}, "structure": {"origin_choice": 2, "cell": {"a": 3.588, "c": 8.347}, "sites": [["Ga", "2a", 0.75, 0.25, 0], ["Zr", "2c", 0.25, 0.25, 0.2841], ["S", "2c", 0.25, 0.25, 0.6194]], "relaxed_in": "r²SCAN", "starting_structure": "a calculated one from the Alexandria database"}, "ground_state": {"method": "r²SCAN", "program": "our DFT code", "energy_above_hull_meV_per_atom": 29, "magnetic_order": "none"}, "run_times": {"this_property": ["Our DFT code, r²SCAN single point with Bader charges (6 atoms, 784 k-points): 14 s on 4 vCPUs (AMD EPYC)."]}}